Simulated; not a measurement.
{"property": "hyperfine couplings of a paramagnetic defect, as ESR and ENDOR would see them", "host": "crystalline InGaZnO₄, with Ga and Zn ordered in rows", "formula": "InGaZnO4", "defect": "Co on a site of Ga", "symbol": "Co_Ga", "charge": -1, "spin_S": "3/2", "method": "Every coupling is calculated by DFT, and not measured, in the plane-wave PAW program VASP 6.6.1 (a patched build), with the tensors as in Szász, Hornos, Marsman and Gali (Phys. Rev. B 88, 075202). Each is under its method's name: the screened hybrid HSE06; DD-PBE0, an unscreened hybrid with a share of 1/ε∞ = 0.247 of exact exchange (with ε∞ from r²SCAN in our DFT code); the meta-GGA r²SCAN; or the GGA PBEsol. With less exact exchange a trapped carrier tends to spread further. The cell has 168 sites, on r²SCAN's lattice from our DFT code, with one mean-value k-point, a cutoff of 405 eV and the PAW files Co_pv, Ga_d_GW, In_d, O and Zn_GW. The starting structure and the spin came from an earlier search over sites, shapes and spins, in r²SCAN and HSE06 in our DFT code. HSE06 relaxed it at that spin, aiming at forces under 0.05 eV/Å. Each method was then made self-consistent at that one structure and spin, from HSE06's orbitals. To show the one k-point's error, which is probably smaller in the hybrids, PBEsol was also run on a 2×2×2 Monkhorst–Pack mesh. The contact term includes VASP's perturbative term for the core's polarisation at Co and O, which VASP finds with a GGA's potential in every method. It leaves out the frozen core's polarisation at Ga, In and Zn. No zero-field splitting is given, since this method can't give one for spins on heavier atoms or on separate anions. The calculation is scalar-relativistic, with no spin–orbit coupling, and so has no g shift and no orbital term. It has no vibrations either. Nuclear spins, moments and abundances are from EasySpin's table, after Stone (IAEA INDC(NDS)-0658 and 0650). For Zn the quadrupole moment is from Stone's later table (INDC(NDS)-0833).", "lab_check": "For transition-metal guests' own nuclei, the method missed its check against 28 measured couplings: HSE06's median error in a coupling's size was 39%, with 8 within 30%. DD-PBE0's was 39%, r²SCAN's 51% and PBEsol's 48%. Even the 16 d³ and d⁵ ions of V to Fe, which have little orbital moment, were all too small in size in HSE06, by 30 to 57%. The 5 d⁷ and d⁸ ions of Co, Ni and Cu, whose orbital term is left out, were all too large, by 15 to 216%. For nuclei other than transition-metal guests' own, the method passed its check against 73 measured couplings of 45 centres: HSE06's median error in a coupling's size was 7%, with 65 within 30%. DD-PBE0's was 7%, r²SCAN's 10% and PBEsol's 19%. HSE06's median error in 16 measured quadrupole couplings' sizes was 8%, and 58 of 71 centres had the point group of their source's model. Signs weren't checked, and many of the measured values were read from abstracts or from others' tables. Another 8 measured centres have no finished calculation.", "known_error": "In tests in HSE06 on a few centres, the largest coupling of the atom with the most spin changed by up to 7% in a cell twice as large (5 centres, in SiC, AlN, Si₃N₄ and HfO₂), by up to 3% with a higher cutoff and finer grids (9 centres), and by under 1% when relaxed further (10). In the first two of those tests, weaker couplings changed by up to 11% and 6%. All of those were at the Γ point. For five more centres in smaller cells of InGaZnO₄, In₂O₃ and ZnO, three of them at a mean-value point, the higher cutoff and finer grids changed none by over 4%. In narrower gaps the spin reaches further, and the errors are larger: for Se⁺ in Si, in PBEsol, 512 sites on a mesh changed the nearest Si's coupling by about 20%, and a weaker one by over a factor of two. Each PAW file was tested on a few small radicals or free ions, against all-electron X2C in PySCF in the same functional, with the coupling's operator by our own code. Each isotope below has VASP's error in a for the worst test with s-like spin, and for the worst with pure p or d spin, whose a comes from polarisation alone, where there was such a test. Those errors are percentages of the all-electron HSE06 value, and a positive one lies on the side away from zero. With p or d spin, much of r²SCAN's and PBEsol's difference from HSE06 in a is this error in the core's treatment, so b and the atoms' spins compare the functionals more fairly. The field gradients weren't tested in that way. Quadrupole couplings of B, Zn, Ga, Ge and In may be somewhat off. Searching 47 defects again, with three times the random moves, found a state that was over 0.1 eV lower at 5 of their 154 stable charges (3%), all in oxides.", "definitions": "Couplings are for H = S·A·I, with the state's whole spin S, and include the sign of the isotope's magnetic moment. The isotropic part a is the contact term. The axial part b is half of the dipolar principal value of largest size, so an axial tensor has a + 2b along its axis and a − b across it. At g = 2, 28.0 MHz splits a line by 1 mT. Vzz is the electric field gradient's principal value of largest size, and η is |Vxx − Vyy|/|Vzz|. In the methods other than HSE06, b and Vzz are from the principal values whose axes lie nearest to HSE06's. An atom's spin is the net spin, in electrons, of all the space that is nearer to it than to any other atom, so a vacancy's is shared among its neighbours. The parts by angular momentum are those within its PAW sphere, which misses much of a diffuse orbital and can take in some of a neighbour's. Places are in Å from the defect's middle. They and the axes are in the Cartesian frame of the primitive cell below. A small v is a vacancy.", "notes": ["Spin lies in the d shell of Co. Except in high-spin d⁵ and octahedral d³, the missing orbital term can change its couplings by up to a factor of three, or even their sign."], "structure_in_HSE06": {"in_words": "One Co lies on a 5-fold site of Ga, with 5 O at 2.00 to 2.26 Å.", "atoms_as_element_x_y_z_spin": ["Co 0.00 0.00 0.00 2.74", "O 1.69 0.98 -0.40 0.05", "O -0.01 0.00 2.02 0.05", "O 0.05 -2.00 -0.30 0.04", "O -1.71 1.04 -0.29 0.04", "O 0.04 0.02 -2.26 0.03"]}, "spin_on_all_atoms_by_element": {"HSE06": {"Co": 2.74, "Ga": 0.01, "In": 0.0, "O": 0.24, "Zn": 0.01}, "DD-PBE0": {"Co": 2.74, "Ga": 0.01, "In": 0.0, "O": 0.24, "Zn": 0.01}, "r²SCAN": {"Co": 2.67, "Ga": 0.01, "In": 0.01, "O": 0.3, "Zn": 0.01}, "PBEsol": {"Co": 2.58, "Ga": 0.01, "In": 0.0, "O": 0.39, "Zn": 0.02}, "PBEsol on the mesh": {"Co": 2.6, "Ga": 0.0, "In": 0.0, "O": 0.38, "Zn": 0.02}}, "isotopes": {"⁵⁹Co": {"I": "7/2", "γ/2π_MHz/T": 10.077, "Q_barn": 0.42, "natural_abundance_percent": 100.0, "tests_on_radicals": {"with pure d spin": {"all_electron_a_in_HSE06_MHz": -307, "VASP's_error_percent": {"HSE06": 6, "r²SCAN": 34, "PBEsol": 7}}}}, "¹⁷O": {"I": "5/2", "γ/2π_MHz/T": -5.774, "Q_barn": -0.0256, "natural_abundance_percent": 0.038, "tests_on_radicals": {"with s-like spin": {"all_electron_a_in_HSE06_MHz": -275, "VASP's_error_percent": {"HSE06": 3, "r²SCAN": 15, "PBEsol": 6}}, "with pure p spin": {"all_electron_a_in_HSE06_MHz": -58.8, "VASP's_error_percent": {"HSE06": 5, "r²SCAN": 69, "PBEsol": 19}}, "VASP's_error_in_b_in_HSE06_percent": 2}}, "⁶⁹Ga": {"I": "3/2", "γ/2π_MHz/T": 10.248, "Q_barn": 0.171, "natural_abundance_percent": 60.108, "tests_on_radicals": {"with s-like spin": {"all_electron_a_in_HSE06_MHz": 1783, "VASP's_error_percent": {"HSE06": -1, "r²SCAN": -3, "PBEsol": 0}}, "with pure p spin": {"all_electron_a_in_HSE06_MHz": -310, "VASP's_error_percent": {"HSE06": 22, "r²SCAN": 31, "PBEsol": 5}}, "VASP's_error_in_b_in_HSE06_percent": -2}}, "¹¹⁵In": {"I": "9/2", "γ/2π_MHz/T": 9.386, "Q_barn": 0.77, "natural_abundance_percent": 95.71, "tests_on_radicals": {"with s-like spin": {"all_electron_a_in_HSE06_MHz": 3007, "VASP's_error_percent": {"HSE06": -3, "r²SCAN": 0, "PBEsol": 1}}, "with pure p spin": {"all_electron_a_in_HSE06_MHz": -489, "VASP's_error_percent": {"HSE06": -3, "r²SCAN": 2, "PBEsol": -2}}, "VASP's_error_in_b_in_HSE06_percent": 0}}, "⁶⁷Zn": {"I": "5/2", "γ/2π_MHz/T": 2.669, "Q_barn": 0.122, "natural_abundance_percent": 4.1, "tests_on_radicals": {"with s-like spin": {"all_electron_a_in_HSE06_MHz": 577, "VASP's_error_percent": {"HSE06": -2, "r²SCAN": -1, "PBEsol": 0}}, "VASP's_error_in_b_in_HSE06_percent": 3}}}, "about_the_shells": "No symmetry was imposed on the runs. The approximate point group has those of the crystal's operations that keep the nearby atoms within 0.07 Å (0.2 Å in a flexible network, if its bonds match), and the main spins and their couplings within 15%, in HSE06 or on a mesh if one was run. Spins and tensors are averaged over it, since the supercell and its k-point often have less symmetry than the defect. Where they split like nuclei by more than that, the group found is too low. A shell is the nuclei of one element that lie about as far from the defect's middle and whose principal values match within about 5% of the largest, by symmetry or by chance. Its values are their mean, and its place, neighbours and axis are those of one of them. Only the defect's own atoms, those with the most spin and the most strongly coupled are given, and none that lies nearly as close to the defect's image in the next cell. The values are for one frozen structure, whose spin can be gathered on fewer atoms than ESR finds. A real centre that hops or tunnels between like distortions shows their average, and one on another of the host's sites may differ.", "approximate_point_group": "Cs", "shells": [{"nucleus": "⁵⁹Co", "count": 1, "role": "the defect's own and the one with the most spin in HSE06", "place_Å": "0.00 0.00 0.00", "neighbours": "5 O at 2.00 to 2.26 Å", "spin_on_each_atom": {"HSE06": 2.742, "DD-PBE0": 2.741, "r²SCAN": 2.671, "PBEsol": 2.576, "PBEsol on the mesh": 2.603}, "spin_in_its_sphere_in_HSE06": {"s": 0.008, "p": 0.03, "d": 2.673}, "isotropic_a_MHz": {"HSE06": -157, "DD-PBE0": -158, "r²SCAN": -136, "PBEsol": -128, "PBEsol on the mesh": -131}, "core's_part_of_a_in_HSE06_MHz": -232, "axial_b_MHz": {"HSE06": -12.4, "DD-PBE0": -12.3, "r²SCAN": -11.1, "PBEsol": -16.0, "PBEsol on the mesh": -16.3}, "principal_values_in_HSE06_MHz": [-182, -146, -144], "axis_of_b_in_HSE06": "0.01 0.01 1.00", "quadrupole_coupling_eQVzz/h_MHz": {"HSE06": -59.1, "DD-PBE0": -58.9, "r²SCAN": -55.2, "PBEsol": -72.4, "PBEsol on the mesh": -71.9}, "η_in_HSE06": 0.16}, {"nucleus": "¹⁷O", "count": 1, "place_Å": "-0.01 0.00 2.02", "from_the_nearest_atom_with_the_most_spin_Å": 2.02, "neighbours": "1 Co at 2.02 Å and 3 In at 2.16 to 2.19 Å", "spin_on_each_atom": {"HSE06": 0.047, "DD-PBE0": 0.047, "r²SCAN": 0.057, "PBEsol": 0.07, "PBEsol on the mesh": 0.073}, "spin_in_its_sphere_in_HSE06": {"s": 0.005, "p": 0.031}, "isotropic_a_MHz": {"HSE06": -14.7, "DD-PBE0": -14.7, "r²SCAN": -16.6, "PBEsol": -15.7, "PBEsol on the mesh": -15.2}, "core's_part_of_a_in_HSE06_MHz": 1.65, "axial_b_MHz": {"HSE06": -2.09, "DD-PBE0": -2.09, "r²SCAN": -2.27, "PBEsol": -2.47, "PBEsol on the mesh": -2.56}, "principal_values_in_HSE06_MHz": [-18.8, -12.7, -12.5], "axis_of_b_in_HSE06": "0.00 0.00 1.00", "quadrupole_coupling_eQVzz/h_MHz": {"HSE06": 0.56, "DD-PBE0": 0.57, "r²SCAN": 0.49, "PBEsol": 0.29, "PBEsol on the mesh": 0.26}, "η_in_HSE06": 0.77}, {"nucleus": "¹⁷O", "count": 1, "place_Å": "1.69 0.98 -0.40", "from_the_nearest_atom_with_the_most_spin_Å": 2.0, "neighbours": "2 Zn at 1.94 Å, 1 Co at 2.00 Å and 1 Ga at 2.01 Å", "spin_on_each_atom": {"HSE06": 0.054, "DD-PBE0": 0.054, "r²SCAN": 0.069, "PBEsol": 0.091, "PBEsol on the mesh": 0.097}, "spin_in_its_sphere_in_HSE06": {"s": 0.004, "p": 0.039}, "isotropic_a_MHz": {"HSE06": -12.8, "DD-PBE0": -12.8, "r²SCAN": -15.2, "PBEsol": -14.0, "PBEsol on the mesh": -13.8}, "core's_part_of_a_in_HSE06_MHz": 2.14, "axial_b_MHz": {"HSE06": -2.44, "DD-PBE0": -2.44, "r²SCAN": -2.9, "PBEsol": -3.39, "PBEsol on the mesh": -3.53}, "principal_values_in_HSE06_MHz": [-17.7, -11.4, -9.32], "axis_of_b_in_HSE06": "0.86 0.49 -0.14", "quadrupole_coupling_eQVzz/h_MHz": {"HSE06": 0.73, "DD-PBE0": 0.73, "r²SCAN": 0.78, "PBEsol": 0.95, "PBEsol on the mesh": 0.98}, "η_in_HSE06": 0.45}, {"nucleus": "¹⁷O", "count": 2, "place_Å": "0.05 -2.00 -0.30", "from_the_nearest_atom_with_the_most_spin_Å": 2.02, "neighbours": "1 Ga at 1.85 Å, 2 Zn at 1.95 to 2.19 Å and 1 Co at 2.02 Å", "spin_on_each_atom": {"HSE06": 0.045, "DD-PBE0": 0.045, "r²SCAN": 0.057, "PBEsol": 0.075, "PBEsol on the mesh": 0.079}, "spin_in_its_sphere_in_HSE06": {"s": 0.004, "p": 0.03}, "isotropic_a_MHz": {"HSE06": -13.0, "DD-PBE0": -13.0, "r²SCAN": -15.5, "PBEsol": -15.0, "PBEsol on the mesh": -14.7}, "core's_part_of_a_in_HSE06_MHz": 1.59, "axial_b_MHz": {"HSE06": -2.15, "DD-PBE0": -2.15, "r²SCAN": -2.5, "PBEsol": -2.94, "PBEsol on the mesh": -3.08}, "principal_values_in_HSE06_MHz": [-17.3, -11.5, -10.2], "axis_of_b_in_HSE06": "0.04 1.00 0.08", "quadrupole_coupling_eQVzz/h_MHz": {"HSE06": 3.73, "DD-PBE0": 3.74, "r²SCAN": 3.73, "PBEsol": 3.78, "PBEsol on the mesh": 3.77}, "η_in_HSE06": 0.81}, {"nucleus": "¹⁷O", "count": 1, "place_Å": "0.04 0.02 -2.26", "from_the_nearest_atom_with_the_most_spin_Å": 2.26, "neighbours": "1 Ga at 1.85 Å, 2 Zn at 1.96 Å and 1 Co at 2.26 Å", "spin_on_each_atom": {"HSE06": 0.03, "DD-PBE0": 0.03, "r²SCAN": 0.036, "PBEsol": 0.048, "PBEsol on the mesh": 0.049}, "spin_in_its_sphere_in_HSE06": {"s": 0.003, "p": 0.025}, "isotropic_a_MHz": {"HSE06": -8.77, "DD-PBE0": -8.77, "r²SCAN": -9.48, "PBEsol": -8.79, "PBEsol on the mesh": -8.32}, "core's_part_of_a_in_HSE06_MHz": 1.39, "axial_b_MHz": {"HSE06": -2.56, "DD-PBE0": -2.56, "r²SCAN": -2.84, "PBEsol": -3.28, "PBEsol on the mesh": -3.39}, "principal_values_in_HSE06_MHz": [-13.9, -6.22, -6.2], "axis_of_b_in_HSE06": "-0.03 -0.02 1.00", "quadrupole_coupling_eQVzz/h_MHz": {"HSE06": 3.54, "DD-PBE0": 3.54, "r²SCAN": 3.39, "PBEsol": 3.15, "PBEsol on the mesh": 3.06}, "η_in_HSE06": 0.71}, {"nucleus": "⁶⁹Ga", "count": 2, "place_Å": "-1.66 2.87 -0.01", "from_the_nearest_atom_with_the_most_spin_Å": 3.31, "neighbours": "5 O at 1.85 to 2.20 Å", "spin_on_each_atom": {"HSE06": 0.003, "DD-PBE0": 0.003, "r²SCAN": 0.004, "PBEsol": 0.005, "PBEsol on the mesh": 0.005}, "spin_in_its_sphere_in_HSE06": {"s": 0.001, "p": 0.001, "d": 0.001}, "isotropic_a_MHz": {"PBEsol": 9.92, "PBEsol on the mesh": 7.36}, "axial_b_MHz": {"HSE06": 0.53, "DD-PBE0": 0.53, "r²SCAN": 0.57, "PBEsol": 0.7, "PBEsol on the mesh": 0.73}, "principal_values_in_HSE06_MHz": [8.52, 7.37, 6.49], "quadrupole_coupling_eQVzz/h_MHz": {"HSE06": -16.1, "DD-PBE0": -16.1, "r²SCAN": -15.2, "PBEsol": -14.1, "PBEsol on the mesh": -13.9}, "η_in_HSE06": 0.99}, {"nucleus": "¹¹⁵In", "count": 2, "caution": "Some of these results are doubtful; see the notes after them.", "place_Å": "0.00 -1.89 3.06", "from_the_nearest_atom_with_the_most_spin_Å": 3.6, "neighbours": "6 O at 2.15 to 2.22 Å", "spin_on_each_atom": {"HSE06": 0.001, "DD-PBE0": 0.001, "r²SCAN": 0.001, "PBEsol": 0.002, "PBEsol on the mesh": 0.002}, "spin_in_its_sphere_in_HSE06": {"s": 0.001, "p": 0.001}, "isotropic_a_MHz": {"HSE06": 4.78, "DD-PBE0": 4.88, "r²SCAN": 6.3, "PBEsol": 6.24, "PBEsol on the mesh": 2.79}, "axial_b_MHz": {"HSE06": 0.46, "DD-PBE0": 0.47, "r²SCAN": 0.49, "PBEsol": 0.59, "PBEsol on the mesh": 0.6}, "principal_values_in_HSE06_MHz": [5.71, 4.49, 4.15], "axis_of_b_in_HSE06": "-0.02 0.82 -0.57", "quadrupole_coupling_eQVzz/h_MHz": {"HSE06": 159, "DD-PBE0": 159, "r²SCAN": 151, "PBEsol": 153, "PBEsol on the mesh": 153}, "η_in_HSE06": 0.61, "notes_on_the_results": {"caution": ["Between the one k-point and the mesh, PBEsol differs by over a third in this shell's largest hyperfine coupling, so every method is rough there."]}}, {"nucleus": "⁶⁷Zn", "count": 2, "place_Å": "1.66 2.86 0.08", "from_the_nearest_atom_with_the_most_spin_Å": 3.31, "neighbours": "4 O at 1.94 to 2.01 Å", "spin_on_each_atom": {"HSE06": 0.003, "DD-PBE0": 0.003, "r²SCAN": 0.004, "PBEsol": 0.006, "PBEsol on the mesh": 0.007}, "spin_in_its_sphere_in_HSE06": {"s": 0.001, "p": 0.001, "d": 0.001}, "isotropic_a_MHz": {"HSE06": 0.78, "DD-PBE0": 0.79, "r²SCAN": 1.09, "PBEsol": 1.63, "PBEsol on the mesh": 1.4}, "axial_b_MHz": {"HSE06": 0.14, "DD-PBE0": 0.14, "r²SCAN": 0.16, "PBEsol": 0.22, "PBEsol on the mesh": 0.24}, "principal_values_in_HSE06_MHz": [1.05, 0.78, 0.51], "quadrupole_coupling_eQVzz/h_MHz": {"HSE06": -6.76, "DD-PBE0": -6.77, "r²SCAN": -6.38, "PBEsol": -6.03, "PBEsol on the mesh": -5.88}, "η_in_HSE06": 0.98}], "agreement_between_methods": {"about": "Each is against HSE06. The overlap is 1 − Σ|s − s′|/Σ(|s| + |s′|) over all atoms, and is 1 where their spins are the same. The counts and the mean are over the shells above that have a principal value of 5 MHz or more in HSE06, and the mean is of the changes' sizes, in the principal value whose axis lies nearest to that of HSE06's largest. DD-PBE0 has nearly HSE06's share of exact exchange in this host, so their agreement is little test.", "DD-PBE0": {"overlap_of_the_atoms'_spins": 1.0, "shells_with_the_same_sign_of_a": "7 of 7", "same_strongest_shell": true, "mean_change_in_the_largest_principal_value_percent": 0}, "r²SCAN": {"overlap_of_the_atoms'_spins": 0.98, "shells_with_the_same_sign_of_a": "7 of 7", "same_strongest_shell": true, "mean_change_in_the_largest_principal_value_percent": 17}, "PBEsol": {"overlap_of_the_atoms'_spins": 0.94, "shells_with_the_same_sign_of_a": "7 of 7", "same_strongest_shell": true, "mean_change_in_the_largest_principal_value_percent": 19}}, "host_crystal": {"space_group": "P2/m", "primitive_cell_Å": ["6.6346 0.0248 0.0275", "-1.6479 2.8543 0.0000", "1.6985 0.9806 8.6074"], "supercell_matrix": [[-2, -3, 1], [0, 3, -1], [-1, -3, -1]], "nearest_image_Å": 13.2}, "run_times": ["a rough start in PBEsol or PBEsol+U, an HSE06 relaxation, and the couplings in HSE06 and then in the three other methods, and in PBEsol on a mesh, in VASP (168 atoms): 22,255 s on 32 vCPUs (AMD EPYC)."]}